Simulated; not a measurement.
{"formula": "La4IrGe2", "space_group": "C2/m", "property": "magnetic ground state among collinear orders", "method": {"name": "r²SCAN", "program": "dft", "known_error": "On metals with no moment on V to Ni or in an f shell in our tests, it told rightly whether a magnet has a net moment or is an antiferromagnet in 4 of 7, gave moments to 7 of 18 that have no magnetic order, and made weak magnets' moments several times too large. Its competing phases and elements may have used any of our builds. Put on one zero, their energies agreed within 0.13 meV per atom in nine of ten, but about one magnetic run in fifty ended in another state."}, "notes": ["The values with spin–orbit coupling rest on a further run, with no atom moved and the spins started along c. All the others leave it out.", "The polarisation is averaged over about 0.1 eV.", "This is the lowest state found from eight collinear starts."], "caution": "Some of these results are doubtful; see the notes after them.", "structure": {"cell": {"a": 11.514, "b": 4.629, "c": 8.673, "beta": 121.41}, "sites": [["La", "4i", 0.0817, 0, 0.3604], ["La", "4i", 0.3169, 0, 0.9335], ["Ir", "2a", 0, 0, 0], ["Ge", "4i", 0.3737, 0, 0.3579]], "relaxed_in": "r²SCAN", "starting_structure": "a calculated one from the Alexandria database"}, "values": {"magnetic_order": "ferromagnetic", "kind_of_order_is_decided_in_this_method": false, "net_moment_μB_per_formula_unit": 0.3, "magnetisation_T": 0.017, "spin_polarisation_at_fermi_level_percent": 3, "with_spin_orbit": {"net_spin_moment_μB_per_formula_unit": 0.3}, "without_it_on_the_same_k_points": {"net_spin_moment_μB_per_formula_unit": 0.48}}, "ground_state": {"method": "r²SCAN", "program": "dft", "energy_above_hull_meV_per_atom": 66}, "notes_on_the_results": {"notes": ["Its moments are too faint for the states to be ranked, so the kind of order isn't decided.", "The moment lies between the atoms. DFT often gives a metal weak moments that the real one lacks, so this one's may not be real.", "Its states at the Fermi level have no value with spin–orbit coupling, since the ground state and the further runs with it and without it don't all have the same net moment, which may or may not be the coupling's doing."]}}